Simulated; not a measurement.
{"formula": "Sr12MgAg5", "space_group": "Immm", "property": "relaxed structure and formation energy", "method": {"name": "r²SCAN", "program": "dft", "known_error": "On alloys and other crystals with few anions or none in our tests, it missed measured formation enthalpies by 0.05 eV per atom and volumes by 1.5% on average. Its competing phases and elements may have used any of our builds. Put on one zero, their energies agreed within 0.13 meV per atom in nine of ten, but about one magnetic run in fifty ended in another state."}, "notes": ["The hull is built from a list of measured and predicted phases of these elements, in the same method. Most of those were relaxed by a learned potential and then loosely by DFT, which in a few left the potential's cell as it was.", "In our tests the cohesive energies of 22 transition metals missed by 0.4 eV per atom on average, and a compound carries its elements' errors in proportion.", "The states at the Fermi level are averaged over about 0.1 eV.", "A label such as Sr1 counts that element's sites, in the structure's order.", "The formation energy is relative to fcc Sr (ferromagnetic in r²SCAN, unlike the real metal; the moments lower that metal by about 8 meV per Sr atom), hcp Mg and fcc Ag.", "Our list of phases has no other structure of this formula, so none was compared.", "r²SCAN can give a metal moments that are too large, or that the real one lacks, and can choose the wrong order."], "structure": {"cell": {"a": 10.722, "b": 11.084, "c": 11.928}, "sites": [["Sr", "8l", 0, 0.1903, 0.2715], ["Sr", "8m", 0.3049, 0, 0.1719], ["Sr", "8n", 0.2146, 0.3192, 0], ["Mg", "2a", 0, 0, 0], ["Ag", "2c", 0.5, 0.5, 0], ["Ag", "4h", 0, 0.3608, 0.5], ["Ag", "4j", 0.5, 0, 0.3804]], "relaxed_in": "r²SCAN", "before_relaxation": {"source": "a calculated one from the Alexandria database", "space_group": "Immm", "cell": {"a": 10.696, "b": 11.011, "c": 12.037}, "sites": [["Sr", "8l", 0, 0.191, 0.2645], ["Sr", "8m", 0.3064, 0, 0.1698], ["Sr", "8n", 0.2183, 0.3194, 0], ["Mg", "2a", 0, 0, 0], ["Ag", "2c", 0.5, 0.5, 0], ["Ag", "4h", 0, 0.3471, 0.5], ["Ag", "4j", 0.5, 0, 0.3789]]}}, "values": {"formation_energy_eV_per_atom": -0.153, "energy_above_hull_meV_per_atom": 20, "cohesive_energy_eV_per_atom": 2.24, "band_gap_eV": 0.0, "states_at_fermi_level_per_eV_per_atom": 0.74, "unenhanced_sommerfeld_coefficient_mJ_per_K2_per_mol_of_atoms": 1.75, "density_g_per_cm3": 3.78, "volume_Å3_per_atom": 39.38, "magnetic_order": "ferromagnetic", "kind_of_order_is_decided_in_this_method": true, "net_moment_μB_per_formula_unit": 1.04, "dimensions_of_bonding": 3, "is_polar": false, "nearest_neighbours_Å": {"Ag–Ag": 2.85, "Sr–Ag": 3.25, "Sr–Mg": 3.86}, "neighbours": {"Sr1": "3 Ag (1 at 3.32, 1 at 3.45 and 1 at 3.88 Å, the nearest two 72° apart), 1 Mg at 3.86 Å and 9 Sr at 4.07 to 4.22 Å", "Sr2": "3 Ag (1 at 3.25 and 2 at 3.31 Å), 1 Mg at 3.86 Å and 8 Sr at 4.07 to 4.20 Å", "Sr3": "4 Ag (2 at 3.37, 1 at 3.65 and 1 at 3.66 Å), 7 Sr at 4.01 to 4.22 Å and 1 Mg at 4.22 Å", "Mg": "12 Sr (8 at 3.86 and 4 at 4.22 Å) [icosahedron]", "Ag1": "8 Sr (4 at 3.45 and 4 at 3.66 Å)", "Ag2": "1 Ag at 3.09 Å and 8 Sr (4 at 3.31, 2 at 3.32 and 2 at 3.65 Å)", "Ag3": "1 Ag at 2.85 Å and 8 Sr (2 at 3.25, 4 at 3.37 and 2 at 3.88 Å)"}, "lowest_mixture_of_other_formulas": [{"formula": "Sr5Ag2", "space_group": "C2/c", "share_of_atoms": 0.778, "formation_energy_eV_per_atom": -0.168, "structure_is_from": "Alexandria"}, {"formula": "Sr3Ag2", "space_group": "R-3", "share_of_atoms": 0.139, "formation_energy_eV_per_atom": -0.236, "structure_is_from": "the Materials Project"}, {"formula": "SrMg2", "space_group": "P6_3/mmc", "share_of_atoms": 0.083, "formation_energy_eV_per_atom": -0.111, "structure_is_from": "the Materials Project"}], "energy_above_that_mixture_meV_per_atom": 20}, "notes_on_the_results": {"notes": ["DFT reaches this structure both by itself and after a learned potential has taken the relaxation's first steps. No distortion of lower symmetry was looked for, except any that an order of spins or orbitals brings, so the crystal may be unstable against one."]}, "run_times": {"relaxation_and_ground_state": ["The learned potential PET-MAD, first guess at the structure, which DFT may not use (18 atoms): 13 s on 4 vCPUs (Intel Xeon).", "r²SCAN single point, 2 runs (18 atoms, 16 k-points, spin-polarised): 57 to 60 s each on 4 vCPUs (AMD EPYC).", "r²SCAN single point, 5 runs (light settings): from 9 s (18 atoms, 72 k-points) to 1.8 min (36 atoms, 32 k-points, spin-polarised) on 16 vCPUs (AMD EPYC), summing to 4.5 min.", "r²SCAN relaxation, 4 runs (18 atoms): from 24 s (5×5×5 k-mesh, 3 steps) to 5.3 min (72 k-points, spin-polarised, 13 steps) on 16 vCPUs, summing to 7.8 min.", "r²SCAN single point with band energies (18 atoms, 5×5×5 k-mesh, bands at 70 k-points, spin-polarised): 1.7 min on 16 vCPUs (AMD EPYC).", "Together these used 3.9 vCPU-hours."]}}